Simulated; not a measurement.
{"title": "On AlN(0001), with three F for every four top Al atoms, one Al atom takes 2 OCH₃ in exchange for the surface's halide", "sort": "ligand exchange", "process": "A model of a step in thermal atomic layer etching. Materials and reagents are varied systematically, so this pair needn't be a known or workable etch.", "surface": "AlN(0001), with three F for every four top Al atoms. The reacting atom is one of the top Al atoms, chosen for its bonds to F. It starts with 3 N and 3 F as neighbours, of which no F is terminal.", "notation": "Each energy is that of its equation's right side less the left, so it's negative where energy is released. What isn't in square brackets is a gas.", "series": [{"series": "On fluorides and fluorinated surfaces, a metal atom takes 2 OCH₃ in exchange for the surface's halide", "what_changes": "the surface", "here": "AlN(0001), with three F for every four top Al atoms"}, {"series": "On AlN(0001), with three F for every four top Al atoms, one Al atom takes 2 of an anionic ligand in exchange for the surface's halide", "what_changes": "the ligand", "here": "OCH₃"}, {"series": "On AlN(0001), with three F for every four top Al atoms, one Al atom takes one OCH₃ after another", "what_changes": "their number", "here": 2}], "method": {"slab": "The slab was cut from the bulk crystal, with 4 bilayers, and H on three in four of the back's N atoms, which fills its bands. The lowest 2 bilayers and those H are held. A search with a learned potential then led to a lower form of its top, which DFT confirmed and relaxed. For this record DFT relaxed all but the 76 held atoms of the slab's 152 (Al₆₄N₆₄H₁₂F₁₂), in a periodic cell of 12.42 by 12.42 Å at 120° (1.33 nm²) that is 30 Å high.", "dft": "Plane-wave PAW DFT in our DFT code, with a cutoff of 570 eV (around which the plane waves fade out), a 2×2 mesh of k-points shifted from Γ by 0.5 and 0.5 of a step, Gaussian smearing of 0.02 eV and a dipole correction. Each gas is one molecule in a box, at the same cutoff. Structures were converged on r²SCAN+rVV10's own forces, to 0.03 eV/Å unless a doubt says otherwise, by our optimiser, in which a learned potential only chooses the next point. Each energy is then a single point with a search for lower electronic states, magnetic ones included. The values in HSE06-D3(BJ), rev-vdW-DF2, RPBE and ωB97M-V are such single points on r²SCAN+rVV10's structures, and not those methods' own minima or saddles. RPBE has no dispersion term, so can put a state that dispersion binds, as it does a large adsorbed molecule, far too high.", "search": "Each changed surface was searched with the potential PET-MAD-S 1.6, learned from r²SCAN without spin, with D3(BJ) added, in 144 to 432 relaxations from random starts, short hot dynamics, ligands placed anew and hops of anions. Only forms in which every ligand is whole and bonded to the reacting atom, and no other metal atom has moved by over 1.6 Å, were counted. Those counts include a deeper search, from new starts and with more moves of anions, for the surface with 2 OCH₃ on its Al atom and 2 F fewer. Molecules' shapes and spins were searched with the learned potential OrbMol-v2. DFT relaxed the lowest one or few of each, and its own lowest is given. A lower form may exist."}, "known_errors": ["This sort missed our check against the temperatures at which chlorosilanes and TiCl₄ begin to etch fluoride powders, which tests only an order. Over 17 cases, the energy of an atom's whole removal from one flat face in r²SCAN+rVV10 put 28 of 38 like pairs (74%) in the measured order, where the mark was 75% and chance gives 50%. Those cases rest on seven slabs, and no other ligand or sort of surface was tested.", "A search with twice the effort and another seed led DFT to a form of one of the changed surfaces over 0.1 eV lower in 11 of 46 repeated cases (by up to 1.33 eV). Those repeats were made without any deeper search. On halides, slabs with 1.5 to 2.1 times the atoms changed 12 cases' energies by 0.076 eV on average (2.1% of their mean size), and by at most 0.22. VASP, on the same structures and where it found the same total moments, changed 26 cases' energies by 0.035 eV on average (1.3% of their mean size), and by at most 0.18. A finer k-mesh changed 24 cases' energies by 0.007 eV on average (0.2% of their mean size), and by at most 0.08.", "With two or more ligands on the atom, one search alone can miss a far lower form. ", "Molecules and crystals passed our check of the changes between like cases, against measured or tabulated enthalpies, which include the vibrations that these energies lack. r²SCAN+rVV10's mean errors, with their shares of the enthalpies' mean size, were 0.17 eV (5%) for 19 sublimations of halides, 0.10 eV (9%) for 13 gaseous dimers and adducts, 0.31 eV (33%) for 9 gas reactions that each exchange two to four F for Cl (half of it from InF₃ alone) and 0.33 eV (35%) for 4 reactions that form gaseous acetylacetonates. In the first two groups its values mostly lie above the enthalpies. On r²SCAN+rVV10's structures the four shares were 4, 8, 50 and 52% in HSE06-D3(BJ); 11, 10, 39 and 46% in rev-vdW-DF2; 43, 42, 41 and 53% in RPBE; 4, 5, 35 and 24% in ωB97M-V.", "Energies are electronic ones, extrapolated to no smearing, with no zero-point, thermal or entropy terms and no spin–orbit coupling. They hold for this slab and coverage, and the slab's size wasn't varied for this case.", "These are differences between minima. No barrier was calculated, nor any decomposition of the ligands, and each gas is the one written molecule, though some would condense or form larger ones."], "doubts": ["Some of these results are doubtful; see the notes after them."], "values": [{"quantity": "energy to take up the last ligand from its acid", "definition": "[the surface with 1 OCH₃ on its Al atom and 1 F fewer] + CH₃OH → [the surface with 2 OCH₃ on its Al atom and 2 F fewer] + HF", "eV": {"r²SCAN+rVV10": -0.03, "HSE06-D3(BJ)": -0.1, "rev-vdW-DF2": -0.08, "RPBE": 0.34, "ωB97M-V": -0.14}, "agreement": "The 4 methods with dispersion agree on the sign, and span 0.11 eV."}, {"quantity": "energy to take up the last ligand from another reagent", "definition": "[the surface with 1 OCH₃ on its Al atom and 1 F fewer] + Si(CH₃)₃(OCH₃) → [the surface with 2 OCH₃ on its Al atom and 2 F fewer] + SiF(CH₃)₃", "eV": {"r²SCAN+rVV10": -0.58, "HSE06-D3(BJ)": -0.61, "rev-vdW-DF2": -0.58, "RPBE": -0.27, "ωB97M-V": -0.65}, "agreement": "The 4 methods with dispersion agree on the sign, and span 0.07 eV, or 12% of r²SCAN+rVV10's value. RPBE, without dispersion, has the same sign as r²SCAN+rVV10."}], "notes": ["With 1 OCH₃, 6 of the surface's own F have gone to new sites, and that state's energy includes this, on which the methods can differ much.", "In the search for the surface with 2 OCH₃ on its Al atom and 2 F fewer, the learned potential met a form 0.27 eV below its own lowest, in which a ligand was no longer bonded to the reacting atom, and which DFT didn't calculate. That form was passed over, so the state may be metastable.", "With 2 OCH₃, 4 of the surface's own F have gone to new sites, and that state's energy includes this, on which the methods can differ much."], "states": {"about": "All of these are r²SCAN+rVV10's, unless a key names another method. An atom's number is its place in the cell, and a bonded neighbour is any atom within about 1.3 times the sum of the covalent radii. A slab's gap and edges are those of the whole thin slab at its k-points, surface states and underside included, so they aren't the material's own. Those points omit Γ, so they can overstate even the slab's gap, and serve only to compare states. The dipole is the whole cell's, and is positive where its positive end is on top. Numbers differ from state to state. Positions are those of the reacting atom, its ligands and their bonded neighbours, or of the atoms around a vacancy, with the vacuum along +z.", "each": [{"state": "the starting surface", "formula": "Al₆₄N₆₄H₁₂F₁₂", "bonded_neighbours_Å": {"Al123": "N107 1.96, N109 1.96, N102 1.96, F149 2.02, F147 2.03, F141 2.03"}, "bonds_that_tie_it_to_the_surface_Å": {"Al123": [1.96, 1.96, 1.96, 2.02, 2.03, 2.03]}, "bader_charges_e": {"Al123": 2.57}, "gap_eV": {"r²SCAN+rVV10": 3.6, "HSE06-D3(BJ)": 4.09}, "band_edges_from_the_vacuum_eV": {"r²SCAN+rVV10": {"highest_filled": -8.65, "lowest_empty": -5.05}, "HSE06-D3(BJ)": {"highest_filled": -9.32, "lowest_empty": -5.23}}, "dipole_e_Å": -3.21, "positions_Å": "N102 6.21 7.08 14.36; N107 3.17 7.21 14.36; N109 4.58 4.52 14.36; Al123 4.66 6.27 15.23; F141 3.05 5.74 16.34; F147 5.00 7.93 16.34; F149 5.92 5.15 16.34"}, {"state": "the surface with 1 OCH₃ on its Al atom and 1 F fewer", "formula": "Al₆₄CH₁₅N₆₄OF₁₁", "other_starts_relaxed_by_dft_lie_higher_by_eV": [0.1, 0.13, 0.13], "bonded_neighbours_Å": {"Al123": "N109 1.86, N107 1.87, N102 1.91, O152 2.07"}, "bonds_that_tie_it_to_the_surface_Å": {"Al123": [1.86, 1.87, 1.91]}, "ligands'_bonds_to_metal_atoms_Å": ["OCH₃: O152–Al113 2.06, O152–Al117 2.04, O152–Al123 2.07"], "rise_from_its_starting_place_Å": -0.24, "bader_charges_e": {"Al123": 2.5, "O152": -1.47, "sum over the ligands": -0.85}, "gap_eV": {"r²SCAN+rVV10": 3.6, "HSE06-D3(BJ)": 4.1}, "dipole_e_Å": -3.68}, {"state": "the surface with 2 OCH₃ on its Al atom and 2 F fewer", "formula": "Al₆₄C₂H₁₈N₆₄O₂F₁₀", "other_starts_relaxed_by_dft_lie_higher_by_eV": [0.07, 0.07, 0.09], "bonded_neighbours_Å": {"Al123": "N109 1.85, N107 1.92, N102 1.93, O151 2.11, O156 2.16"}, "bonds_that_tie_it_to_the_surface_Å": {"Al123": [1.85, 1.92, 1.93]}, "ligands'_bonds_to_metal_atoms_Å": ["OCH₃: O151–Al113 2.11, O151–Al117 1.99, O151–Al123 2.11", "OCH₃: O156–Al118 1.96, O156–Al123 2.16, O156–Al125 2.09"], "rise_from_its_starting_place_Å": -0.15, "bader_charges_e": {"Al123": 2.52, "O151": -1.46, "O156": -1.47, "sum over the ligands": -1.72}, "gap_eV": {"r²SCAN+rVV10": 3.52, "HSE06-D3(BJ)": 4.02}, "band_edges_from_the_vacuum_eV": {"r²SCAN+rVV10": {"highest_filled": -8.49, "lowest_empty": -4.97}, "HSE06-D3(BJ)": {"highest_filled": -9.16, "lowest_empty": -5.14}}, "dipole_e_Å": -3.15, "positions_Å": "N102 6.13 7.21 14.38; N107 3.14 7.20 14.38; N109 4.66 4.55 14.27; Al113 3.24 3.69 15.12; Al117 1.72 6.17 15.01; Al118 7.55 6.19 15.01; Al123 4.63 6.22 15.08; Al125 6.08 3.72 15.14; O151 3.07 5.44 16.27; C152 2.89 5.46 17.73; H153 1.88 5.12 17.95; H154 3.61 4.78 18.18; H155 3.05 6.48 18.08; O156 6.26 5.45 16.28; C157 6.45 5.46 17.74; H158 5.76 4.74 18.18; H159 7.47 5.17 17.96; H160 6.25 6.47 18.10"}, {"state": "CH₃OH", "formula": "CH₄O", "bonded_neighbours_Å": {"H1": "O2 0.96"}, "bader_charges_e": {"H1": 0.56, "O2": -1.11}}, {"state": "HF", "formula": "HF", "bonded_neighbours_Å": {"H1": "F2 0.92"}, "bader_charges_e": {"H1": 0.72, "F2": -0.72}}, {"state": "Si(CH₃)₃(OCH₃)", "formula": "SiC₄H₁₂O", "bonded_neighbours_Å": {"Si1": "O14 1.65, C6 1.86, C10 1.87, C2 1.87"}, "bader_charges_e": {"Si1": 3.05, "C10": -0.73, "O14": -1.42}}, {"state": "SiF(CH₃)₃", "formula": "SiC₃H₉F", "bonded_neighbours_Å": {"Si1": "F2 1.61, C11 1.86, C3 1.86, C7 1.86"}, "bader_charges_e": {"Si1": 3.06, "F2": -0.88, "C11": -0.75}}]}, "notes_on_the_results": {"doubts": ["The slab is undoped, so the field of the crystal's spontaneous polarisation isn't screened by carriers. Its lowest empty level lies at its back, which narrows its gap and can take an adsorbate's electron."]}, "run_times": ["r²SCAN+rVV10 relaxation in our DFT code, with the learned potential PET-MAD choosing the steps, 9 runs (152 to 160 atoms): 102 to 208 s each on 16 vCPUs (AMD EPYC, Intel Xeon).", "r²SCAN+rVV10 single point in our DFT code, with a search for lower electronic states, 9 runs (152 to 160 atoms): 144 to 413 s each on 16 vCPUs (AMD EPYC, Intel Xeon, Intel Xeon 6975P-C).", "search for low forms with the learned potential PET-MAD and D3(BJ), 4 runs (152 to 160 atoms): 1,535 to 3,574 s each on 16 vCPUs (Intel Xeon).", "rev-vdW-DF2 single point in our DFT code, with a search for lower electronic states, 3 runs (152 to 160 atoms): 119 to 305 s each on 16 vCPUs (AMD EPYC, Intel Xeon).", "RPBE single point in our DFT code, with a search for lower electronic states, 3 runs (152 to 160 atoms): 101 to 167 s each on 16 vCPUs (AMD EPYC).", "HSE06-D3(BJ) single point in our DFT code, with a search for lower electronic states, 2 runs (152 to 160 atoms): 786 to 1,497 s each on 16 vCPUs (AMD EPYC, Intel Xeon).", "ωB97M-V single point in our DFT code, with a search for lower electronic states (152 atoms): 5,184 s on 16 vCPUs (Intel Xeon).", "HSE06-D3(BJ) single point in our DFT code, with a search for lower electronic states (156 atoms): 25 s on one H100.", "ωB97M-V single point in our DFT code, with a search for lower electronic states, 2 runs (156 to 160 atoms): 73 to 79 s each on one H100.", "a run of our DFT code that needed more memory (160 atoms): 1,230 s on 16 vCPUs (AMD EPYC).", "search for a molecule's low forms with the learned potential OrbMol-v2, 4 runs (2 to 18 atoms): 9 to 34 s each on 8 vCPUs (AMD EPYC, Intel Xeon).", "r²SCAN+rVV10 relaxation of a molecule in our DFT code, with the learned potential OrbMol-v2 choosing the steps, 4 runs (2 to 18 atoms): 12 to 24 s each on 16 vCPUs (AMD EPYC).", "r²SCAN+rVV10 single point of a molecule in our DFT code, with a search for lower electronic states, 4 runs (2 to 18 atoms): 32 to 57 s each on 8 vCPUs (AMD EPYC).", "rev-vdW-DF2 single point of a molecule in our DFT code, with a search for lower electronic states, 4 runs (2 to 18 atoms): 18 to 36 s each on 8 vCPUs (AMD EPYC).", "RPBE single point of a molecule in our DFT code, with a search for lower electronic states, 4 runs (2 to 18 atoms): 9 to 18 s each on 8 vCPUs (AMD EPYC).", "HSE06-D3(BJ) single point of a molecule in our DFT code, with a search for lower electronic states, 3 runs (2 to 14 atoms): 19 to 38 s each on 8 vCPUs (AMD EPYC).", "ωB97M-V single point of a molecule in our DFT code, with a search for lower electronic states, 2 runs (2 to 6 atoms): 66 to 80 s each on 8 vCPUs (AMD EPYC).", "HSE06-D3(BJ) single point of a molecule in our DFT code, with a search for lower electronic states (18 atoms): 10 s on one H200.", "ωB97M-V single point of a molecule in our DFT code, with a search for lower electronic states, 2 runs (14 to 18 atoms): 18 to 20 s each on one H200.", "a run of our DFT code that needed more memory (14 atoms): 55 s on 8 vCPUs (AMD EPYC)."]}